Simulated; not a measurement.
{"formula": "Y6As2Te3S", "space_group": "C2/m", "property": "orbital make-up of the electronic states", "method": {"name": "r²SCAN+rVV10, with Löwdin's projections of the states", "program": "our DFT code", "known_error": "In our tests on 61 crystals, our DFT code and VASP agreed within 0.05 eV on a centre and 1 point on a share nine times in ten, but another choice of orbitals often changes a share by 10 to 60% of itself, and typically moves a centre by 0.1 eV, or by 0.3 for an early metal's d and 0.7 for a metal's p."}, "notes": ["Our DFT code projects the states on free atoms' orbitals, made orthogonal by Löwdin's method, and our own script averages over energy, so counts and shares are approximate.", "A shell's centre is the mean energy of the middle 80% of its filled states, over all its element's atoms, and its marks are the means around their 10% and 90% points. Its count includes its share of the bonds, so a formally empty shell has one too.", "Energies are from the Fermi level, and states are counted down to −17 eV. A shell may have gaps between its marks, so its centre is a mean and needn't be a level. Weight in a distant band can pull a mark far out, and the centre too.", "Densities of states are of both spins, and are converged to about 5%, except beside narrow peaks and in dips. Those at the Fermi level are averaged over about 0.1 eV, so beside a steep edge they take in its tail.", "The rest of the states lies in shells that aren't named, such as most elements' outer s, or in no orbital, as between the atoms. Most metals' empty p shells aren't projected on, so their neighbours' counts and shares take in part of that weight.", "The d shell of Y is wide enough to take in part of the neighbours' states, so its weight in the filled states and at the Fermi level can be too high.", "These states are calculated without spin–orbit coupling, which would split Te 5p."], "structure": {"cell": {"a": 18.434, "b": 4.147, "c": 8.47, "beta": 105.25}, "sites": [["Y", "4i", 0.1549, 0, 0.5973], ["Y", "4i", 0.1731, 0, 0.0642], ["Y", "4i", 0.4935, 0, 0.2776], ["As", "4i", 0.3335, 0, 0.1683], ["Te", "2a", 0, 0, 0], ["Te", "4i", 0.3322, 0, 0.6659], ["S", "2c", 0, 0, 0.5]], "relaxed_in": "r²SCAN+rVV10", "starting_structure": "a calculated one from the Alexandria database"}, "values": {"filled_shells": {"Y 4d": {"electrons_per_atom": 2.1, "centre_eV": null, "lower_mark_eV": null, "upper_mark_eV": -0.4}, "As 4s": {"electrons_per_atom": 1.5, "centre_eV": -11.51, "lower_mark_eV": -11.7, "upper_mark_eV": -11.2}, "As 4p": {"electrons_per_atom": 3.9, "centre_eV": -3.43, "lower_mark_eV": -4.8, "upper_mark_eV": -2.7}, "Te 5s": {"electrons_per_atom": 1.6, "centre_eV": -12.52, "lower_mark_eV": -12.9, "upper_mark_eV": -12.0}, "Te 5p": {"electrons_per_atom": 4.6, "centre_eV": -4.13, "lower_mark_eV": -5.4, "upper_mark_eV": -2.8}, "S 3p": {"electrons_per_atom": 4.6, "centre_eV": -5.59, "lower_mark_eV": -6.2, "upper_mark_eV": -4.4}}, "states_at_the_fermi_level_per_eV_per_atom": 0.33, "mean_states_per_eV_per_atom_in_ranges_from_the_fermi_level": {"−1.5 to 0 eV": 0.22, "−0.3 to 0 eV": 0.31, "0 to 0.3 eV": 0.38, "0 to 1.5 eV": 0.54}, "shares_at_the_fermi_level_percent": {"Y 4d": 84, "Te 5p": 6, "As 4p": 3, "S 3p": 1, "the rest": 6}, "states_at_the_fermi_level_per_eV_per_atom_of_its_element": {"Y 4d": 0.55, "As 4s": 0.005, "As 4p": 0.051, "Te 5s": 0.004, "Te 5p": 0.072, "S 3p": 0.044}}, "ground_state": {"method": "r²SCAN+rVV10", "program": "our DFT code", "energy_above_hull_meV_per_atom": 25, "magnetic_order": "none"}, "notes_on_the_results": {"notes": ["Part of Y 4d lies far down, among the s bands, which pull its lower mark down to −9.5 eV, and can pull its centre too, which comes out at −3.50 eV, so neither is given as a value.", "Within 1.5 eV of the Fermi level the density of states, per eV and atom and averaged over about 0.1 eV, is highest (0.90) at the upper end of that range. Within 1.5 eV of the Fermi level it is lowest (0.025) at the lower end of that range."]}, "run_times": {"this_property": ["Our DFT code, r²SCAN+rVV10 single point with density of states (12 atoms, 405 k-points, 2,048-point k-mesh for the density of states): 1.9 min on 16 vCPUs (AMD EPYC)."]}}